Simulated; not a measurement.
{"formula": "SrCaCuGe3", "space_group": "Fmmm", "property": "relaxed structure and formation energy", "method": {"name": "r²SCAN", "program": "dft", "known_error": "On alloys and other crystals with few anions or none in our tests, it missed measured formation enthalpies by 0.05 eV per atom and volumes by 1.5% on average. Its competing phases and elements may have used any of our builds. Put on one zero, their energies agreed within 0.13 meV per atom in nine of ten, but about one magnetic run in fifty ended in another state."}, "notes": ["A learned potential took the relaxation's first steps, and DFT finished it. No distortion of lower symmetry was looked for, except any that an order of spins or orbitals brings, so the crystal may be unstable against one.", "The hull is built from a list of measured and predicted phases of these elements, in the same method. Most of those were relaxed by a learned potential and then loosely by DFT, which in a few left the potential's cell as it was.", "In our tests the cohesive energies of 22 transition metals missed by 0.4 eV per atom on average, and a compound carries its elements' errors in proportion.", "The states at the Fermi level are averaged over about 0.1 eV.", "A label such as Ge1 counts that element's sites, in the structure's order.", "The formation energy is relative to fcc Sr (ferromagnetic in r²SCAN, unlike the real metal; the moments lower that metal by about 8 meV per Sr atom), fcc Ca, fcc Cu and diamond Ge.", "Our list of phases has no other structure of this formula, so none was compared."], "values": {"formation_energy_eV_per_atom": -0.604, "energy_above_hull_meV_per_atom": 1, "cohesive_energy_eV_per_atom": 3.84, "band_gap_eV": 0.0, "states_at_fermi_level_per_eV_per_atom": 0.15, "unenhanced_sommerfeld_coefficient_mJ_per_K2_per_mol_of_atoms": 0.35, "density_g_per_cm3": 4.99, "volume_Å3_per_atom": 22.7, "magnetic_order": "none", "dimensions_of_bonding": 3, "is_polar": false, "nearest_neighbours_Å": {"Cu–Ge": 2.32, "Ca–Ge": 3.26, "Sr–Ge": 3.32}, "neighbours": {"Sr": "10 Ge (8 at 3.32 and 2 at 3.33 Å) and 2 Cu at 3.33 Å", "Ca": "8 Ge (4 at 3.26 and 4 at 3.27 Å) and 4 Cu at 3.30 Å", "Cu": "3 Ge (1 at 2.32 and 2 at 2.35 Å), 4 Ca at 3.30 Å and 2 Sr at 3.33 Å", "Ge1": "1 Cu at 2.32 Å, 2 Ge at 2.47 Å, 4 Ca at 3.27 Å and 2 Sr at 3.33 Å", "Ge2": "1 Cu at 2.35 Å, 2 Ge at 2.47 and 2.49 Å, 2 Ca at 3.26 Å and 4 Sr at 3.32 Å"}, "lowest_mixture_of_other_formulas": [{"formula": "Ca2CuGe3", "space_group": "Fmmm", "share_of_atoms": 0.5, "formation_energy_eV_per_atom": -0.593, "structure_is_from": "Alexandria"}, {"formula": "Sr2CuGe3", "space_group": "Fmmm", "share_of_atoms": 0.5, "formation_energy_eV_per_atom": -0.617, "structure_is_from": "Alexandria"}], "energy_above_that_mixture_meV_per_atom": 1}, "structure": {"cell": {"a": 8.367, "b": 9.033, "c": 14.417}, "sites": [["Sr", "8h", 0, 0.245, 0], ["Ca", "8f", 0.25, 0.25, 0.25], ["Cu", "8i", 0, 0, 0.3334], ["Ge", "8i", 0, 0, 0.1726], ["Ge", "16n", 0.2441, 0, 0.4135]], "relaxed_in": "r²SCAN", "before_relaxation": {"source": "a calculated one from the Open Quantum Materials Database", "space_group": "Fmmm", "cell": {"a": 8.44, "b": 9.021, "c": 14.565}, "sites": [["Sr", "8h", 0, 0.2436, 0], ["Ca", "8f", 0.25, 0.25, 0.25], ["Cu", "8i", 0, 0, 0.3324], ["Ge", "8i", 0, 0, 0.1718], ["Ge", "16n", 0.2431, 0, 0.4135]]}}, "notes_on_the_results": {"notes": ["The relaxed crystal is itself among the listed phases, one from OQMD.", "No moments survive from a start with parallel spins.", "Its electrons could fill whole bands, but these overlap the next by at least 1.13 eV."]}, "run_times": {"relaxation_and_ground_state": ["The learned potential PET-MAD, first guess at the structure, which DFT may not use (12 atoms): 11 s on 4 vCPUs (AMD EPYC).", "r²SCAN single point, 3 runs (12 atoms): from 14 s (128 k-points, light settings) to 35 s (128 k-points, spin-polarised, light settings) on 4 vCPUs (AMD EPYC), summing to 65 s.", "r²SCAN single point (12 atoms, 360 k-points): 12 s on 16 vCPUs (AMD EPYC).", "r²SCAN relaxation (12 atoms, 147 k-points, 5 steps): 11 s on 16 vCPUs (AMD EPYC).", "r²SCAN single point with band energies (12 atoms, 189 k-points, bands at 160 k-points): 24 s on 16 vCPUs (AMD EPYC).", "Together these used 18 vCPU-minutes."]}}